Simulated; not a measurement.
{"formula": "CoSe2", "space_group": "Pbca", "property": "relaxed structure and ground state", "method": {"name": "PBE0", "program": "dft", "in_general": "The crystal is relaxed with density functional theory in a plane-wave PAW code, using PBE0, a hybrid functional with a quarter of exact exchange, with spin. DFT starts from a learned potential's guess (PET-MAD or PET-OMat) where that lies near the starting structure, and from the starting structure too where the guess goes far. A few collinear magnetic orders are tried wherever a moment survives, and the relaxation keeps the starting symmetry unless such an order lowers it. All this is at 0 K, for perfectly ordered crystals, without zero-point energy, spin–orbit coupling, a Hubbard U or long-range dispersion forces. Here r²SCAN relaxes each crystal first and searches its magnetic orders. PBE0 then relaxes it again on a coarser k-mesh, and its energy is corrected to the usual mesh by the change that r²SCAN shows between the two. In HSE06, where we tested it, that leaves an error of about 2 meV per atom in an insulator, and up to 20 in a metal. Where both functionals give a crystal no moments and a gap of over 0.15 eV, and r²SCAN shows that the coarser mesh displaces its structure, that is corrected in the same way.", "caveats": ["The hcp Co that was compared keeps the crystal's symmetry. In our tests in HSE06, a state of its d orbitals with lower symmetry lay up to 0.11 eV per atom below that, though still above fcc Co."]}, "notes": ["The hcp Co that was compared keeps the crystal's symmetry. In our tests in HSE06, a state of its d orbitals with lower symmetry lay up to 0.11 eV per atom below that, though still above fcc Co."], "caution": "Some of these results are doubtful; see the notes after them.", "values": {"volume_Å3_per_atom": 17.82, "density_g_per_cm3": 6.74, "formation_energy_eV_per_atom": -0.399, "band_gap_eV": 0.36, "least_direct_gap_eV": 1.09, "magnetic_order": "ferromagnetic", "net_spin_moment_μB_per_formula_unit": 1.0, "largest_atomic_spin_moment_μB": 1.15}, "structure": {"cell": {"a": 5.765, "b": 5.784, "c": 6.413}, "sites": [["Co", "4a", 0, 0, 0], ["Se", "8c", 0.1186, 0.1206, 0.3958]], "relaxed_in": "PBE0", "starting_structure": "a measured one from the Crystallography Open Database", "before_relaxation": {"space_group": "Pa-3", "cell": {"a": 5.859}, "sites": [["Co", "4a", 0, 0, 0], ["Se", "8c", 0.3795, 0.3795, 0.3795]]}}, "measured": ["Measured at an unlisted temperature, in space group Pa-3: a = 5.859 Å (Acta Chemica Scandinavica, 1969; COD 9012536). The relaxed volume is 6.3% larger. The relaxed crystal is less symmetric than the measured one: its cell's shape differs by strains of up to 7.0%, and its atoms are displaced by up to 0.10 Å."], "notes_on_the_results": {"notes": ["Relaxed CoSe₂: space group Pbca, 12 atoms in the primitive cell, 17.82 Å³ per atom, 6.74 g/cm³", "The crystal began in space group Pa-3 with 12 atoms in the primitive cell, and lost some of that symmetry.", "Neighbours: Co has 6 Se (2 at 2.39, 2 at 2.40 and 2 at 2.72 Å) [CoSe₆ octahedron, uneven bonds, angles 84 to 96°]. Se has 1 Se at 2.37 Å and 3 Co (1 at 2.39, 1 at 2.40 and 1 at 2.72 Å).", "Formation energy: −0.399 eV per atom, from ferromagnetic fcc Co (space group Fm-3m; PBE0 puts this form 130 meV per atom lower than hcp Co) and trigonal Se (space group P3_121).", "Magnetism: ferromagnetic, with a net moment of 1.00 μB per formula unit (μ₀M = 0.218 T). The moments within atomic spheres, whose radii are about 0.4 of each atom's shortest bond and so grow with it, are Co 1.15, Se −0.05 μB. r²SCAN searched the magnetic orders from 12 collinear starts, and its best with opposed spins was then relaxed in PBE0 too. In PBE0 that lies 19.2 meV per Co above parallel spins. r²SCAN ranked the orders without a gap, which changes the couplings, so an order that wasn't tried in PBE0 may lie lower. In r²SCAN itself, the best order with opposed spins lies 93 meV per Co above parallel spins.", "PBE0 began from r²SCAN's result, and ran on a coarser k-mesh. r²SCAN makes this crystal a metal, unlike PBE0, so it can't correct the energy for that mesh, which may leave it off by a few meV per atom.", "r²SCAN had relaxed the crystal to 16.99 Å³ per atom.", "In our tests HSE06 gave gaps of over 1 eV to several magnetic chalcogenides of V to Ni that may really be metals. So this one's gap may be false too, and its energy and structure are less sure than usual.", "Band gap (PBE0): 0.36 eV, indirect, from Γ to a point near k = (0.41, 0.44, 0.01). Both edges belong to the majority spin. The least direct gap within one spin is 1.09 eV, at a point near k = (0.2, 0, 0). Here k is in the reciprocal axes of the conventional cell. On this structure r²SCAN has no gap."], "on_the_method": {"caveats": ["In our tests HSE06 gave gaps of over 1 eV to several magnetic chalcogenides of V to Ni that may really be metals. So this one's gap may be false too, and its energy and structure are less sure than usual."]}}, "run_times": {"this_calculation": ["r²SCAN single point, 10 runs (12 atoms): from 8 s (250 k-points, light settings) to 27 s (432 k-points, spin-polarised) on 4 vCPUs (AMD EPYC), summing to 2.4 min.", "r²SCAN single point, 14 runs (spin-polarised): from 14 s (12 atoms, 250 k-points, light settings) to 62 s (24 atoms, 216 k-points) on 16 vCPUs, summing to 6.8 min.", "r²SCAN relaxation, 5 runs (spin-polarised): from 14 s (12 atoms, 250 k-points, 6 steps) to 1.9 min (24 atoms, 216 k-points, 6 steps) on 16 vCPUs (AMD EPYC), summing to 4.9 min.", "r²SCAN+U single point, 8 runs (12 atoms): from 6 s (32 k-points, spin-polarised, light settings) to 24 s (432 k-points, spin-polarised) on 4 vCPUs, summing to 92 s.", "r²SCAN+U single point, 6 runs (spin-polarised): from 11 s (12 atoms, 250 k-points, light settings) to 41 s (24 atoms, 128 k-points, light settings) on 16 vCPUs, summing to 2.9 min.", "r²SCAN+U search for the lowest filling of the orbitals, 2 runs (12 atoms, 3×3×3 k-mesh, spin-polarised, light settings): 7 to 15 s each on 4 vCPUs (AMD EPYC).", "PBE0 single point, 6 runs (12 atoms, 54 k-points, spin-polarised): 85 s to 18 min each on 16 vCPUs, summing to 42 min.", "PBE0 single point (12 atoms, 5×5×5 k-mesh, spin-polarised): 7.7 min on 32 vCPUs (AMD EPYC).", "PBEsol+U single point, 10 runs (12 atoms, 3×3×3 k-mesh, spin-polarised): 5 to 9 s each on 4 vCPUs (AMD EPYC), summing to 62 s.", "PBEsol+U search for the lowest filling of the orbitals, 4 runs (12 atoms, 3×3×3 k-mesh, spin-polarised, light settings): 8 s to 2.3 min each on 4 vCPUs (AMD EPYC), summing to 2.8 min.", "PBEsol+U single point, 4 runs (12 atoms, 3×3×3 k-mesh, spin-polarised): 13 to 69 s each on 4 vCPUs (AMD EPYC), summing to 1.9 min.", "PBE0 single point, 3 runs (12 atoms, spin-polarised): from 51 s (54 k-points) to 4.7 min (5×5×5 k-mesh) on 16 vCPUs, summing to 6.9 min.", "PBE0 relaxation (12 atoms, 54 k-points, spin-polarised, 4 steps): 6.3 min on 16 vCPUs (AMD EPYC).", "PBE0 relaxation, 3 runs (12 atoms, 54 k-points, spin-polarised): from 2.8 min (5 steps) to 4.2 min (7 steps) on 16 vCPUs (AMD EPYC), summing to 10 min.", "r²SCAN single point with band energies, 3 runs (12 atoms, 420 k-points, spin-polarised): from 20 s (bands at 15 k-points) to 75 s (bands at 44 k-points) on 16 vCPUs, summing to 2.4 min.", "PBE0 single point with band energies (12 atoms, 5×5×5 k-mesh, bands at 8 k-points, spin-polarised): 6.6 min on 16 vCPUs (Intel Xeon).", "PBE0 single point with band energies (12 atoms, 5×5×5 k-mesh, bands at 8 k-points, spin-polarised): 9.4 min on 32 vCPUs (AMD EPYC).", "Together these used 34 vCPU-hours."]}}